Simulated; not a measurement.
{"formula": "IrIn3Sn", "space_group": "C2/m", "property": "optical response and colour of a metal", "method": {"name": "r²SCAN", "program": "dft", "known_error": "In our tests on 21 metals, its reflectance near 633 nm missed the measured one by 4 percentage points in the median, but by 19 to 28 in copper, TiN and AuAl₂, and in an earlier test by 38 in VN."}, "notes": ["The spectrum is that of independent particles, without local fields or spin–orbit coupling. The free electrons' damping isn't calculated, but taken as 0.1 eV. The transitions between bands are smeared by 0.1 eV, and their lifetimes, which would smooth peaks and dips, are left out.", "A reflectance is a flat surface's at normal incidence, and the colour is that of its mirror reflection in daylight. They and ε are means over polarisations. The film is free-standing and has that mean ε, and the sunlight is AM1.5G. The sphere is far smaller than the wavelength, and a value for a range is a mean over photon energy. The dip is the lowest clear local minimum from 390 to 750 nm, and its place is only rough.", "The lowest plasmon is taken as the first energy at which ε₁ rises through zero with an ε₂ under 2, or under 5 if that zero is sharp. The strongest peak of energy loss can lie far higher. Over 8 eV ε₁ often grazes zero, so the plasmon can be many eV wide, and another zero could have counted. Its energy hasn't been tested against measurement.", "The remaining notes are on the crystal's structure and ground state.", "r²SCAN puts grey tin, the reference for Sn, about 0.1 eV per atom too far below white tin, the metal (against the real difference in Mehl et al., arXiv:2010.07168). So a metal's formation energy can be about 0.1 eV too high for each Sn atom, as our fit to measured intermetallics also finds, with a wide scatter. That changes its energy above the hull only where elemental Sn is a competing phase."], "structure": {"cell": {"a": 10.689, "b": 8.35, "c": 6.774, "beta": 127.12}, "sites": [["Ir", "4i", 0.2427, 0, 0.1208], ["In", "4i", 0.4433, 0, 0.658], ["In", "8j", 0.2242, 0.1877, 0.7598], ["Sn", "4i", 0.0628, 0, 0.278]], "relaxed_in": "r²SCAN", "starting_structure": "a calculated one from the Alexandria database"}, "values": {"unscreened_plasma_energy_of_free_electrons_eV": 4.6, "least_unscreened_plasma_energy_over_polarisations_eV": 3.72, "polarisation_of_plasmon_and_onset": "in the direction in which the crystal conducts best", "lowest_plasmon_eV": 12.29, "interband_onset_eV": null, "reflectance_percent": {"450 nm": 55, "550 nm": 57, "633 nm": 59, "650 nm": 60}, "permittivity_at_633_nm": {"ε1": -5.6, "ε2": 17}, "dip_in_reflectance": {"wavelength_nm": 430, "reflectance_percent": 55}, "interband_ε2": {"0.5 eV": 79, "0.75 eV": 59, "1 eV": 45, "1.25 eV": 37, "1.5 eV": 27, "2 eV": 17, "3 eV": 16, "5 eV": 6.1}, "plasmonic_quality_−ε1/ε2_at_633_nm": 0.33, "colour_CIELAB": {"L*": 80, "a*": 0, "b*": 1, "C*": 1}, "sunlight_absorbed_by_an_opaque_piece_percent": 35, "daylight_through_a_10_nm_film_percent": 24, "width_of_hyperbolic_range_eV": 0.0, "absorption_of_a_small_sphere_in_water_um2_per_um3": {"400 to 700 nm": 15, "700 to 1350 nm": 4.4}, "mean_interband_ε2_from_800_to_2500_nm": 47}, "ground_state": {"method": "r²SCAN", "program": "dft", "energy_above_hull_meV_per_atom": 126, "magnetic_order": "none"}, "notes_on_the_results": {"notes": ["The free electrons' plasma energy is 4.60 eV (5.3 nearly perpendicular to the bc plane, 4.6 at 6° from c and 3.7 along b). The plasmon is given for light polarised in the direction in which the crystal conducts best. With the transitions between bands, the lowest plasmon lies at 12.29 eV, where that polarisation's ε₁ rises through zero and ε₂, with the free electrons' part, is 0.69.", "For light polarised in the direction in which the crystal conducts best, the ε₂ of the transitions between bands is already over 1 at 0.3 eV, the lowest energy that is looked at, so no onset is given. A clear window, in which it stays under 1 just above the plasmon, is looked for only where the plasmon lies under 5 eV.", "At 633 nm, by axis, ε is −12 + 16i along b, −7.9 + 19i along a and 3.3 + 16i perpendicular to the ab plane. Depending on the polarisation, the reflectance runs from 47 to 68%, a contrast of 22 points by the unrounded values.", "The absorption of a small sphere of it in water has no strong, clear peak between 0.5 and 5 eV, but rises to 85 μm² per μm³ by 5 eV. The sphere's plasmon needs ε₁ near −3.5 and a small ε₂.", "From 1.85 eV to 2.53 eV, ε₁ is negative for one polarisation and positive for another, and that is the widest of several such stretches. But to count as hyperbolic it has to be larger in size than ε₂ in both, and no such range is 0.05 eV wide. Within that stretch it comes nearest at 2.08 eV, where ε is −9.2 + 14i along b and 5.9 + 18i perpendicular to the ab plane."]}, "run_times": {"this_property": ["r²SCAN single point with independent-particle optics (10 atoms, 240 k-points, 120-point k-mesh for the optics, 151 bands, k·p interpolation between the k-points): 3.1 min on 4 vCPUs (Intel Xeon)."]}}